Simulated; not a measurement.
{"formula": "LiCu3MnS4", "space_group": "P-43m", "property": "Bader charges", "method": {"name": "r²SCAN, with Bader's analysis of the density", "program": "our DFT code", "known_error": "In our tests on over 100 crystals, our DFT code's and VASP's mean charges of an element differed by 0.01 e in the median, and by about 0.3 e at most, in perchlorates, where our DFT code's match a calculation with all the electrons."}, "notes": ["A Bader charge is not an oxidation state: in a salt it's usually smaller, and in an alloy it also counts how the atoms share the space.", "Our own script averages the atoms' charges, and gives any maximum of the density on a bond between two like atoms of a non-metal or metalloid to those atoms.", "Electrons between the atoms, as in an electride, count as an atom's unless the density has a maximum there.", "The remaining notes are on the crystal's structure and ground state.", "r²SCAN can give a metal moments that are too large, or that the real one lacks, and can choose the wrong order."], "caution": "The crystal's structure or ground state is in some doubt; see the notes after the results.", "values": {"mean_charges_e": {"Li": 0.89, "Cu": 0.57, "Mn": 1.14, "S": -0.93}, "mean_basin_volumes_Å3": {"Li": 3.8, "Cu": 13.5, "Mn": 10.3, "S": 26.4}}, "structure": {"cell": {"a": 5.429}, "sites": [["Li", "1a", 0, 0, 0], ["Cu", "3c", 0, 0.5, 0.5], ["Mn", "1b", 0.5, 0.5, 0.5], ["S", "4e", 0.2591, 0.2591, 0.2591]], "relaxed_in": "r²SCAN", "starting_structure": "a calculated one from the Open Quantum Materials Database"}, "ground_state": {"method": "r²SCAN", "program": "our DFT code", "energy_above_hull_meV_per_atom": 33, "magnetic_order": "ferromagnetic"}, "notes_on_the_results": {"notes": ["The remaining notes are on the crystal's structure and ground state.", "The Mn ions lie on a symmetry axis and, by a rough count from the net moment, may have their d level partly filled. Uniform strains that split it led to no clearly lower state, but no run started from a Jahn–Teller distortion that alternates from ion to ion. So r²SCAN could have missed a gap that needs such a distortion, or an order of the orbitals or charges."]}, "run_times": {"this_property": ["Our DFT code, r²SCAN single point with Bader charges (9 atoms, 686 k-points, spin-polarised): 1.7 min on 4 vCPUs (Intel Xeon)."]}}